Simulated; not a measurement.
{"material": "amorphous SiO₂/largely crystalline HfO₂ with an oxide layer of 75% Sn and 25% Sc", "family": "dipole layers between amorphous silica and largely crystalline hafnia", "design": {"dopant": "Sc", "codopant": "Sn", "share": 75}, "added_cations_1e14_per_cm2": {"Sc": 1.81, "Sn": 5.44}, "method": "Learned potentials made this structure. NEP89 quenched the two films, and PET-MAD relaxed them, and then, with every mass set to 25 u, melted the middle of the stack at 5000 K, held it at 3200 K for 4.5 ps, cooled it to 1400 K in 9 ps and then to 100 K, and relaxed it. r²SCAN at 500 eV (PAW, Γ point, dipole correction) then relaxed it for up to 12 steps, towards 0.12 eV/Å. Atoms tagged 0 stayed where the potentials put them, and those tagged 2 moved as one body. The undoped stacks' and crystalline oxides' values were calculated beforehand in the DFT code, with the same PAW files. A threshold shift is the vacuum step of a blank, which is the same stack with a layer of HfO₂, less this stack's.", "check_against_measurements": "This method missed its check: for six elements, differences between mean shifts were 0.32 V off, where 0.25 was allowed and predicting no change gives 0.44. That supports a large change's direction, and not its size. The other quantities are unchecked. Measured with Sc alone, in other stacks: −0.05 V for a whole film of its oxide, with fixed charge taken out (Adachi et al., ECS Transactions 11(4), 157, 2007). No measured shift was compared for Sn.", "limits": "There is no silicon channel, gate metal or fixed charge, and the layer was put at the interface by hand. The potentials have no explicit long-range electrostatics. PET-MAD's energies favour large dipoles more than r²SCAN's do, so it probably exaggerates differences between layers. The slab's free faces can set its gap. The melt's height is fixed by an assumed volume for each oxide, which the added thickness mostly repeats.", "note": "This is one small glass. Its step scatters from glass to glass by 0.6 to 1.2 V, depending on the layer, so only the mean of many is a prediction. A state's shares are as the DFT code divides it among the atoms, and another division would give other shares.", "zero_of_the_shifts": "The blank only adds HfO₂ to HfO₂, which should shift nothing, yet its vacuum step lies 0.26 ± 0.05 V from that of the stack with no layer, for an unknown cause. So the zero of these shifts is unsure by about that much, and those from the blank were mostly more negative than the measured ones. This layer's mean shift is negative from the blank and positive from the stack with no layer, so the calculation doesn't show which way it moves a threshold.", "threshold_shift_of_all_cells_V": {"mean": -0.063, "standard_error": 0.071, "cells": 120, "mean_from_the_stack_with_no_layer": 0.221}, "r2SCAN": {"vacuum_step_hafnia_less_silica_eV": -1.78, "slab_gap_eV": 3.233, "highest_filled_state_shares": {"O": 0.96, "Si": 0.01, "Hf": 0.0, "Sn": 0.02, "Sc": 0.0}, "lowest_empty_state_shares": {"O": 0.59, "Si": 0.02, "Hf": 0.07, "Sn": 0.31, "Sc": 0.02}, "threshold_shift_V": 0.635, "largest_force_left_eV_per_angstrom": 0.106, "dopants": {"Sc": {"effective_coordination_number": 4.16, "oxygen_bond_angstrom": 2.058, "share_of_its_oxygens_on_Si": 0.22, "share_of_its_oxygens_on_Hf": 0.67}, "Sn": {"effective_coordination_number": 5.36, "oxygen_bond_angstrom": 2.06, "share_of_its_oxygens_on_Si": 0.19, "share_of_its_oxygens_on_Hf": 0.73}}, "Si_O_Si_bridges": 43, "oxygens_on_one_Si": 10, "O_O_bonds": 0}, "structure_from_the_learned_potentials": {"cell_angstrom": [10.5, 10.5, 29.0], "elements": "O O O O O O O O O Si O O Si Si O Si Si Si O O O O O O O Si O O O O O Si O O O O O O O O O O Si Si Si O Si O O O Si O O O Si Si O O Si Si Si O Si O Si Si O O Si O Si Si O Hf O O Hf Hf Hf O O Hf Hf O O O O Hf O O O O Hf Hf Hf Hf Hf O O O O Hf Hf O O O Hf O Hf O O O Hf Hf O O Hf O O Hf O Hf O O O Hf Hf O O O O O O Hf O O O O O O O O O O Sn O Sn Sn Sc O O O Sn Sc O O Sn O O O Sn O O O O O O", "tags": "01101110110101000101001000100111001000011100110111111101000100000100111121112212122111121122111111222112222212221121222222121221111122122212111111111111111111111111111", "positions_angstrom": [[2.528, 2.356, 7.695], [2.931, 8.119, 10.824], [9.646, 7.828, 9.846], [9.384, 2.866, 5.422], [9.201, 8.005, 15.465], [0.615, 3.645, 12.205], [8.559, 4.966, 18.279], [5.701, 1.542, 8.08], [4.29, 1.785, 10.235], [2.442, 8.639, 9.367], [9.777, 0.232, 5.692], [2.451, 5.422, 12.678], [1.121, 2.605, 8.469], [9.265, 0.209, 12.225], [4.651, 5.591, 5.152], [5.046, 5.304, 8.306], [5.757, 1.38, 6.467], [10.047, 9.348, 9.585], [10.267, 6.33, 7.508], [7.833, 0.911, 12.465], [6.161, 8.542, 7.81], [0.676, 4.146, 8.312], [4.492, 4.746, 14.09], [8.3, 8.687, 6.14], [2.06, 7.514, 8.293], [2.782, 2.344, 6.076], [3.933, 10.231, 11.95], [6.246, 7.569, 5.367], [6.214, 5.723, 7.275], [1.163, 9.611, 9.59], [0.447, 6.108, 11.196], [0.89, 5.228, 12.461], [2.756, 3.814, 5.388], [6.211, 10.37, 5.993], [6.805, 2.363, 10.556], [10.495, 1.789, 7.627], [9.468, 9.701, 8.146], [2.093, 6.323, 5.983], [4.251, 1.66, 5.854], [5.54, 8.713, 10.513], [1.155, 2.17, 10.038], [4.802, 6.68, 9.127], [6.706, 8.83, 6.313], [8.045, 3.649, 6.008], [4.281, 8.682, 11.581], [5.308, 1.881, 12.653], [3.29, 5.213, 5.971], [2.245, 5.39, 15.258], [0.097, 1.157, 12.344], [3.809, 9.22, 8.682], [4.055, 1.319, 11.772], [5.422, 4.007, 9.178], [9.303, 10.208, 10.705], [0.151, 6.2, 16.78], [1.117, 7.121, 7.022], [6.858, 2.166, 12.187], [1.428, 1.684, 5.427], [7.371, 4.934, 5.18], [9.78, 4.975, 8.274], [1.125, 2.219, 11.665], [6.162, 5.963, 5.669], [6.855, 2.518, 6.032], [9.676, 9.382, 6.575], [8.59, 4.231, 7.448], [10.389, 1.69, 5.996], [5.128, 8.281, 8.999], [3.717, 4.89, 7.501], [0.492, 8.458, 6.33], [9.452, 6.508, 10.724], [9.053, 5.319, 9.684], [5.576, 2.417, 9.46], [1.407, 5.26, 16.637], [3.548, 9.006, 23.848], [3.49, 4.067, 18.302], [0.113, 5.824, 20.13], [1.67, 3.632, 16.912], [1.799, 2.605, 23.418], [1.8, 7.854, 23.415], [0.382, 1.92, 16.466], [7.051, 6.565, 23.784], [1.936, 1.53, 15.151], [3.548, 5.19, 22.317], [5.3, 7.854, 23.416], [7.336, 2.317, 19.461], [2.112, 0.675, 17.941], [4.269, 10.173, 14.875], [6.885, 5.244, 20.167], [0.053, 10.441, 22.317], [7.049, 7.744, 19.958], [5.377, 5.31, 17.929], [0.047, 3.756, 23.841], [5.298, 9.321, 22.028], [1.575, 1.476, 19.672], [5.444, 1.154, 19.691], [5.327, 6.731, 19.569], [8.847, 6.73, 13.961], [8.696, 6.381, 19.63], [8.618, 10.487, 17.911], [0.05, 6.566, 23.784], [3.551, 1.316, 23.79], [1.8, 4.07, 22.026], [5.111, 8.86, 16.073], [6.915, 3.971, 18.47], [8.802, 9.325, 22.024], [1.802, 1.343, 21.836], [8.803, 6.596, 21.83], [8.799, 2.603, 23.41], [0.05, 9.008, 23.842], [8.917, 1.057, 19.509], [7.047, 3.754, 23.837], [5.296, 1.342, 21.83], [7.051, 1.315, 23.781], [7.192, 9.096, 18.427], [1.927, 6.68, 19.714], [5.299, 6.593, 21.832], [4.892, 6.972, 15.392], [5.298, 2.604, 23.411], [8.799, 4.073, 22.023], [8.805, 1.345, 21.828], [0.049, 5.19, 22.316], [1.802, 6.592, 21.832], [7.05, 10.438, 22.315], [8.977, 1.452, 15.434], [3.55, 3.757, 23.843], [0.068, 0.172, 20.266], [7.049, 5.19, 22.315], [3.55, 10.439, 22.321], [8.923, 7.898, 18.322], [0.333, 10.085, 16.081], [3.475, 0.366, 20.17], [5.664, 7.861, 17.85], [10.356, 2.078, 18.488], [1.802, 9.318, 22.024], [8.801, 7.856, 23.412], [4.987, 2.9, 18.972], [3.549, 6.565, 23.787], [0.05, 1.315, 23.787], [5.297, 4.071, 22.021], [6.891, 3.537, 16.391], [7.05, 9.006, 23.841], [7.1, 10.418, 20.121], [10.133, 3.594, 15.589], [3.678, 7.974, 19.766], [5.178, 10.31, 18.204], [3.113, 9.516, 18.597], [10.412, 5.663, 13.698], [5.612, 5.061, 15.712], [8.824, 9.976, 15.341], [0.016, 8.11, 17.134], [2.643, 1.995, 12.273], [3.648, 5.43, 20.092], [7.032, 9.444, 16.127], [8.304, 3.414, 14.939], [3.0, 3.479, 14.863], [2.395, 5.809, 17.883], [4.182, 3.629, 16.394], [2.301, 9.976, 15.16], [4.619, 7.739, 12.815], [3.106, 8.838, 16.751], [7.577, 5.463, 14.831], [3.372, 6.654, 13.945], [1.317, 8.345, 18.77], [2.042, 8.189, 14.296], [8.486, 6.754, 11.995], [7.477, 3.327, 13.135], [2.241, 3.249, 19.547], [9.266, 9.568, 13.385]]}, "structure_after_r2SCAN": {"cell_angstrom": [10.5, 10.5, 29.0], "elements": "O O O O O O O O O Si O O Si Si O Si Si Si O O O O O O O Si O O O O O Si O O O O O O O O O O Si Si Si O Si O O O Si O O O Si Si O O Si Si Si O Si O Si Si O O Si O Si Si O Hf O O Hf Hf Hf O O Hf Hf O O O O Hf O O O O Hf Hf Hf Hf Hf O O O O Hf Hf O O O Hf O Hf O O O Hf Hf O O Hf O O Hf O Hf O O O Hf Hf O O O O O O Hf O O O O O O O O O O Sn O Sn Sn Sc O O O Sn Sc O O Sn O O O Sn O O O O O O", "tags": "01101110110101000101001000100111001000011100110111111101000100000100111121112212122111121122111111222112222212221121222222121221111122122212111111111111111111111111111", "positions_angstrom": [[2.528, 2.356, 7.695], [2.987, 8.198, 10.808], [9.792, 7.844, 9.826], [9.384, 2.866, 5.422], [9.852, 7.941, 15.434], [0.766, 3.722, 12.146], [9.16, 4.612, 18.001], [5.701, 1.542, 8.08], [4.348, 1.762, 10.238], [2.468, 8.66, 9.336], [9.777, 0.232, 5.692], [2.776, 5.409, 12.485], [1.121, 2.605, 8.469], [9.354, 0.194, 12.237], [4.651, 5.591, 5.152], [5.046, 5.304, 8.306], [5.757, 1.38, 6.467], [10.114, 9.377, 9.563], [10.267, 6.33, 7.508], [7.872, 0.812, 12.458], [6.161, 8.542, 7.81], [0.676, 4.146, 8.312], [4.948, 4.648, 13.843], [8.3, 8.687, 6.14], [2.06, 7.514, 8.293], [2.782, 2.344, 6.076], [3.996, 10.249, 12.031], [6.246, 7.569, 5.367], [6.214, 5.723, 7.275], [1.22, 9.674, 9.531], [0.68, 6.118, 11.069], [1.199, 5.281, 12.339], [2.756, 3.814, 5.388], [6.211, 10.37, 5.993], [6.853, 2.329, 10.549], [10.495, 1.789, 7.627], [9.468, 9.701, 8.146], [2.093, 6.323, 5.983], [4.251, 1.66, 5.854], [5.565, 8.824, 10.439], [1.186, 2.158, 10.03], [4.813, 6.684, 9.139], [6.706, 8.83, 6.313], [8.045, 3.649, 6.008], [4.361, 8.728, 11.547], [5.377, 1.915, 12.661], [3.29, 5.213, 5.971], [2.735, 5.21, 15.071], [0.115, 1.254, 12.356], [3.814, 9.218, 8.614], [4.127, 1.326, 11.771], [5.441, 4.003, 9.178], [9.402, 10.225, 10.71], [0.787, 6.059, 16.761], [1.117, 7.121, 7.022], [6.955, 2.118, 12.174], [1.428, 1.684, 5.427], [7.371, 4.934, 5.18], [9.78, 4.975, 8.274], [1.186, 2.259, 11.65], [6.162, 5.963, 5.669], [6.855, 2.518, 6.032], [9.676, 9.382, 6.575], [8.59, 4.231, 7.448], [10.389, 1.69, 5.996], [5.125, 8.289, 8.974], [3.717, 4.89, 7.501], [0.492, 8.458, 6.33], [9.654, 6.518, 10.697], [9.13, 5.332, 9.712], [5.619, 2.415, 9.456], [1.995, 5.09, 16.495], [4.197, 8.614, 23.626], [4.081, 3.729, 18.075], [0.747, 5.417, 19.914], [2.15, 3.462, 16.753], [2.448, 2.213, 23.195], [2.448, 7.462, 23.193], [0.911, 1.844, 16.215], [7.7, 6.173, 23.562], [2.505, 1.414, 14.987], [4.197, 4.798, 22.095], [5.948, 7.462, 23.194], [7.964, 1.939, 19.15], [2.852, 0.342, 17.764], [4.81, 10.045, 14.87], [7.521, 4.84, 19.936], [0.702, 10.049, 22.095], [7.666, 7.342, 19.77], [5.96, 4.989, 17.718], [0.696, 3.364, 23.619], [5.947, 8.929, 21.806], [2.221, 1.114, 19.449], [6.094, 0.818, 19.457], [5.937, 6.354, 19.376], [9.238, 6.768, 13.937], [9.34, 5.976, 19.399], [9.263, 10.084, 17.646], [0.699, 6.174, 23.562], [4.199, 0.924, 23.568], [2.449, 3.678, 21.804], [5.649, 8.649, 15.957], [7.501, 3.631, 18.21], [9.45, 8.933, 21.802], [2.45, 0.951, 21.614], [9.451, 6.204, 21.608], [9.448, 2.211, 23.188], [0.699, 8.616, 23.62], [9.561, 0.693, 19.26], [7.695, 3.362, 23.615], [5.945, 0.95, 21.608], [7.699, 0.923, 23.559], [7.81, 8.686, 18.255], [2.541, 6.329, 19.521], [5.948, 6.201, 21.61], [5.398, 6.789, 15.202], [5.946, 2.212, 23.189], [9.447, 3.681, 21.8], [9.454, 0.953, 21.606], [0.698, 4.798, 22.093], [2.451, 6.2, 21.61], [7.698, 10.046, 22.093], [9.458, 1.367, 15.378], [4.198, 3.365, 23.621], [0.696, -0.177, 20.036], [7.697, 4.798, 22.093], [4.198, 10.047, 22.099], [9.567, 7.57, 18.218], [0.919, 10.052, 15.961], [4.137, 0.005, 19.986], [6.239, 7.532, 17.69], [10.97, 1.731, 18.258], [2.451, 8.926, 21.802], [9.449, 7.464, 23.19], [5.591, 2.541, 18.704], [4.198, 6.173, 23.565], [0.698, 0.923, 23.565], [5.946, 3.679, 21.799], [7.364, 3.308, 16.137], [7.699, 8.614, 23.619], [7.753, 10.05, 19.885], [10.669, 3.485, 15.248], [4.307, 7.602, 19.625], [5.795, 9.973, 17.99], [3.754, 9.148, 18.46], [10.831, 5.793, 13.624], [6.091, 4.87, 15.482], [9.356, 9.886, 15.402], [0.646, 7.98, 17.042], [2.717, 2.027, 12.249], [4.268, 5.044, 19.887], [7.57, 9.136, 15.969], [8.8, 3.305, 14.738], [3.511, 3.318, 14.542], [3.082, 5.541, 17.687], [4.674, 3.426, 16.11], [2.854, 9.85, 15.114], [4.858, 7.73, 12.676], [3.626, 8.508, 16.611], [8.065, 5.366, 14.761], [3.775, 6.531, 13.816], [1.938, 8.057, 18.712], [2.494, 8.1, 14.222], [8.769, 6.774, 12.015], [7.695, 3.243, 13.085], [2.824, 2.902, 19.305], [9.473, 9.545, 13.381]]}, "run_times": ["melt and quench of 2 cells with the learned potential PET-MAD, 64 runs (167 atoms): 2,119 to 5,516 s each on 4 vCPUs (AMD EPYC, Intel Xeon).", "r²SCAN relaxation, 127 runs (167 atoms): 116 to 1,240 s each on 16 vCPUs (AMD EPYC, Intel Xeon).", "HSE06 single point, 4 runs (167 atoms): 439 to 842 s each on 16 vCPUs (AMD EPYC, Intel Xeon)."]}